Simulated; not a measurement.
{"property": "adsorption energy", "adsorbate": "CF2", "adsorbate_name": "difluorocarbene", "adsorbate_formula": "CF2", "surface": "bare Cu(100)", "series": ["Adsorption of CF2 on bare Cu, changing the face"], "definition": "The energy of the slab with one adsorbate, less those of the relaxed clean slab and the free adsorbate, so that a negative one means binding. It has no zero-point, thermal or spin–orbit term.", "method": "Plane-wave PAW DFT, with a dipole correction and Gaussian smearing of 0.2 eV, extrapolated to none. r²SCAN+rVV10 relaxed the slabs at a cutoff of 570 eV with a shifted 2×2 mesh, and their energies are single points with a shifted 4×4 mesh. rev-vdW-DF2 and vdW-DF2 each relaxed the lowest structure and its references again, with no search of its own (so a looser form may be lower in it) and with the slab scaled to its own lattice, at 510 eV (570 for vdW-DF2). The free adsorbate is in a box, at Γ with 0.01 eV of smearing. The DFT code's cutoffs are the middle of a smooth edge, and its single points have its search for lower electronic states. The slab's runs have no spin.", "slab": "The slab was cut from the bulk crystal, with 4 atomic layers. The lowest 2 are held at the bulk's places. Its cell has 64 Cu, and one adsorbate on one side, which is 0.99 per nm².", "search": "The learned potential PET-MAD with D3 and another learned potential proposed poses from 208 starts and 24 further moves. DFT took a few steps in 10 trials, and went on to relax 2. The search was for the whole molecule, and didn't look for its reactions, whose products may lie much lower. Starts were put in contact, so a barrier may lie between the gas and a structure here.", "known_errors": "Against 21 measured energies of atoms, CH₃, CO and NO on late transition metals, most at a higher coverage than ours, r²SCAN+rVV10 failed our check. It missed them by 0.55 eV on average (23% of their mean), always binding too strongly, and changes between like cases by 0.14 eV (38%). The other methods' errors in the energies were 20% in rev-vdW-DF2, 8% in vdW-DF2 and 8% in RPBE. For CO and NO alone r²SCAN+rVV10's error was 51%, and it put CO on another site on 4 of 5 metals where it is measured on top. None of those adsorbates had F. Against the RPA on its own structures, on Cu, Ru, Mo and TiN, r²SCAN+rVV10 bound molecules more strongly by 0.42 eV on average (44%, in 38 cases), and atoms and radicals by 0.45 eV (12%, in 17). rev-vdW-DF2 did so by 21% and 13%. In 70 random cases, two searches that were at least as thorough as this one differed by over 0.05 eV in five (by up to 1.2 eV, or about 50%), and in a sixth only one of them found a minimum with the molecule whole. So a lower structure is missed in a few per cent or more. In 25 cases, 1.3 to 2 times the area moved the energy by 0.02 eV on average (1%), and 0.19 at most. On ten metallic faces two more held layers moved CO's and O's energies by 0.06 eV on average (2%), and by 0.13 at most.", "adsorption_energy_eV": {"r²SCAN+rVV10": -1.91, "rev-vdW-DF2": -1.65, "vdW-DF2": -1.24}, "agreement": "The 3 functionals agree on the sign. They span 0.67 eV, or 35% of r²SCAN+rVV10's value.", "in_r²SCAN+rVV10": {"geometry": {"about": "A bond here is a distance within 0.4 Å of the sum of two covalent radii, or 0.3 Å with H.", "binding": "Its C is bonded to 2 Cu of the surface.", "bonds_to_the_surface": {"adsorbate C (which had bonds to 2 F) to surface Cu": {"ang": [1.98, 1.98], "bond_index_ICOBI": [0.41, 0.41]}}, "height_of_its_lowest_C_over_the_outermost_Cu_ang": 1.63, "its_most_changed_bonds_free_and_adsorbed_ang": {"C–F": [[1.305, 1.345], [1.305, 1.344]]}, "angles_free_and_adsorbed_deg": {"at its bonded C": [[104.5], [104.9]]}, "largest_move_in_the_slab_but_for_H_ang": {"Cu": 0.11}, "shortest_distance_to_its_periodic_images_ang": 7.94}, "parts_of_the_energy_eV": {"straining_the_slab": 0.08, "straining_the_adsorbate": 0.07, "joining_the_two_in_those_shapes": -2.06}, "rVV10's_term_within_the_whole_eV": -0.2, "bader_charges_e": {"net_on_the_adsorbate's_atoms": -0.4, "at_its_closest_bonds_before_and_after": {"adsorbate C (which had bonds to 2 F)": [1.37, 0.95], "surface Cu": [-0.02, 0.13]}}, "dipole_of_the_free_adsorbate_debye": 0.68, "work_function_clean_and_covered_eV": [4.66, 4.83], "d_band_centre_of_the_clean_site_from_the_fermi_level_eV": {"Cu": -2.49}, "vibrations": {"about": "Harmonic and unscaled. The slab is fixed but for atoms bonded to the adsorbate (unless 6.5 or more times as heavy as their partner), so some modes are partly the slab's. The zero-point change is with all of it fixed. The adsorbed list has only modes with over 12% of their kinetic energy on the adsorbate. Modes against the surface are rough, and those under 100 cm⁻¹ aren't listed.", "free_per_cm": [1214, 1086, 669], "adsorbed_per_cm": [1052, 1012, 611, 334, 293, 226, 218, 158, 132, 114], "change_of_zero_point_energy_on_adsorption_eV": 0.05}, "structure": {"about": "In Å, from the slab's nearest atom, with z along the outward normal.", "cell_ang": [[10.07, 0.0, 0.0], [0.0, 10.07, 0.0], [0.0, 0.0, 22.0]], "adsorbate": ["C 1.26 -0.02 1.53", "F 1.26 1.04 2.36", "F 1.26 -1.09 2.34"], "nearest_atoms_of_the_slab": ["Cu 0.00 0.00 0.00", "Cu 2.52 0.00 0.00", "Cu 2.54 -2.54 -0.13", "Cu -0.02 -2.54 -0.13", "Cu 2.54 2.54 -0.13", "Cu -0.02 2.54 -0.13", "Cu 1.26 -1.26 -1.86", "Cu 1.26 1.26 -1.86", "Cu 5.03 0.00 -0.10", "Cu -2.51 0.00 -0.10"]}}, "as_the_other_functionals_relaxed_it": {"rev-vdW-DF2": {"lattice_longer_by_percent": 1.3, "bond_from_its_C_to_Cu_ang": 2.0}, "vdW-DF2": {"lattice_longer_by_percent": 5.4, "bond_from_its_C_to_Cu_ang": 2.05}}, "orbital_levels_from_the_vacuum_eV": {"about": "An empty level within 1.2 eV of the vacuum is left out.", "r²SCAN+rVV10": {"free_adsorbate": {"highest_filled": -7.59, "lowest_empty": -3.33}}}, "runs_below": "They are those on the slab with its adsorbate, and any that ran out of memory. The references' had like inputs, and are left out with their warnings. The first steps were stopped after six on purpose, which the DFT code can call a failure.", "run_times": ["relaxations with a learned potential, and not DFT (67 atoms): 23 s on one shared H100.", "search for poses with the learned potential PET-MAD-S 1.6.0 and D3 (67 atoms): 322 s on 16 vCPUs (Intel Xeon).", "r²SCAN+rVV10 first steps from several poses in the DFT code, 3 runs (67 atoms): 232 to 990 s each on 8 vCPUs (AMD EPYC, Intel Xeon).", "r²SCAN+rVV10 relaxation, 2 runs (67 atoms): 73 to 181 s each on 8 vCPUs (AMD EPYC).", "r²SCAN+rVV10 forces at displaced structures, for vibrations, in the DFT code (67 atoms): 1,387 s on 8 vCPUs (AMD EPYC).", "r²SCAN+rVV10 single point (67 atoms): 322 s on 16 vCPUs (AMD EPYC).", "rev-vdW-DF2 relaxation (67 atoms): 64 s on 8 vCPUs (AMD EPYC).", "rev-vdW-DF2 single point (67 atoms): 54 s on 16 vCPUs (AMD EPYC).", "vdW-DF2 relaxation (67 atoms): 289 s on 8 vCPUs (AMD EPYC).", "vdW-DF2 single point (67 atoms): 79 s on 16 vCPUs (AMD EPYC)."]}